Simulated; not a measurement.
{"formula": "Sr2YWO6", "space_group": "C2/m", "property": "phonon spectrum", "method": {"name": "harmonic phonons by finite displacements in r²SCAN+U", "program": "Our DFT code for the forces and phonopy 4.13 for the interpolation, with our own scripts for the force constants and sums", "known_error": "In our tests of r²SCAN, 11 of 136 crystals with a measured structure had an imaginary mode, and in 7 crystals whose lowest mode was at 20i to 73i cm⁻¹, VASP's lay within 9 cm⁻¹ of it."}, "notes": ["The force constants are from frozen waves at 8 distinct wavevectors, on a superlattice that is at least 11 Å across.", "Its magnetic state has less symmetry than its space group, as has any distortion that comes with it, which can split modes, and where it makes two kinds of one named point, the softer is listed.", "The LO–TO splitting is from Born charges and ε∞ found by perturbation theory in our DFT code with PBEsol+U, on the crystal as relaxed in PBEsol+U, with a U of 6.2 eV on W, so the longitudinal modes and the highest frequency are less sure than the rest.", "The zone's boundary is listed only where a wave doubles the cell.", "The dispersion's lines are in the reciprocal axes of the conventional cell, and run from Γ up to the wave that doubles the primitive cell. A point with * is interpolated, which is least sure for the lowest branches, and can make a real mode imaginary. At ζ = 0 the longitudinal modes have their shift for that direction. The moments make some equivalent directions unlike. Each line is only one of those, and its indices don't say which.", "A negative frequency is an imaginary one.", "Wavevectors q are in the reciprocal axes of the conventional cell.", "The values leave out spin–orbit coupling.", "The remaining notes are on the crystal's structure and ground state.", "The gap in r²SCAN+U may be too narrow, but a U on Mo or W can also open a gap in a crystal that is really a metal.", "The magnetic orders were compared without spin–orbit coupling, which is strong on W, and can change which is lowest.", "r²SCAN+U can choose the wrong magnetic order, or give one to a crystal that really has none.", "A U can give moments to a compound with one d electron that really has none, as it does the metal SrVO₃, and VO₂, whose ions really pair."], "caution": "Some of these results are doubtful; see the notes after them.", "structure": {"cell": {"a": 9.971, "b": 5.873, "c": 5.891, "beta": 125.62}, "sites": [["Sr", "4i", 0.2477, 0, 0.7315], ["Y", "2a", 0, 0, 0], ["W", "2d", 0, 0.5, 0.5], ["O", "4i", 0.2721, 0, 0.1854], ["O", "8j", 0.0491, 0.2604, 0.3126]], "relaxed_in": "r²SCAN+U (U = 3 eV on W)", "starting_structure": "a calculated one from the Alexandria database"}, "values": {"has_imaginary_modes": true, "most_imaginary_frequency_cm-1": -56, "most_imaginary_at": "q = (1, 0, 0)", "highest_frequency_cm-1": 808, "optical_frequencies_at_gamma_cm-1": [86, 93, 119, 130, 132, 149, 149, 161, 190, 199, 230, 232, 256, 258, 282, 302, 320, 328, 350, 350, 404, 519, 540, 555, 590, 606, 808], "frequencies_at_zone_boundary_cm-1": {"q = (1, 0, 0)": [-56, 65, 77, 103, 110, 117, 119, 126, 139, 163, 182, 183, 198, 250, 270, 287, 288, 300, 311, 333, 344, 370, 417, 425, 513, 532, 569, 609, 723, 794], "q = (1, 0, 1/2)": [48, 80, 82, 90, 90, 109, 112, 129, 168, 173, 192, 198, 206, 213, 235, 256, 291, 305, 309, 321, 352, 365, 409, 431, 543, 558, 587, 591, 732, 787], "q = (1/2, 1/2, 0)": [51, 68, 93, 95, 115, 116, 138, 142, 160, 172, 191, 199, 224, 226, 244, 249, 276, 295, 309, 333, 351, 364, 401, 401, 550, 555, 576, 599, 737, 789], "q = (0, 0, 1/2)": [54, 78, 80, 90, 108, 108, 116, 148, 160, 164, 169, 197, 203, 226, 244, 270, 271, 293, 317, 318, 325, 339, 432, 433, 541, 566, 575, 589, 737, 798], "q = (1/2, 1/2, 1/2)": [69, 85, 95, 96, 108, 112, 114, 131, 137, 164, 189, 210, 218, 228, 243, 250, 260, 281, 308, 330, 352, 355, 410, 432, 522, 530, 557, 594, 713, 797]}, "dispersion_cm-1": {"(ζ, 0, 0)": {"ζ = 0": [0, 0, 0, 86, 93, 119, 132, 141, 149, 149, 161, 190, 228, 230, 247, 256, 258, 302, 320, 327, 350, 350, 395, 404, 519, 541, 590, 606, 724, 808], "ζ = 1/2*": [-41, 64, 85, 100, 103, 116, 130, 136, 151, 154, 159, 198, 200, 251, 262, 263, 275, 303, 312, 328, 343, 373, 404, 413, 527, 548, 586, 619, 741, 804], "ζ = 1": [-56, 65, 77, 103, 110, 117, 119, 126, 139, 163, 182, 183, 198, 250, 270, 287, 288, 300, 311, 333, 344, 370, 417, 425, 513, 532, 569, 609, 723, 794]}, "(0, ζ, 0)": {"ζ = 0": [0, 0, 0, 86, 119, 130, 132, 144, 149, 149, 161, 199, 209, 230, 232, 258, 264, 282, 320, 328, 350, 350, 371, 404, 540, 555, 590, 606, 685, 808], "ζ = 1/2*": [57, 70, 97, 101, 111, 113, 134, 143, 144, 157, 198, 207, 217, 240, 241, 258, 270, 286, 293, 332, 343, 377, 394, 410, 535, 554, 560, 594, 706, 793], "ζ = 1": [-56, 65, 77, 103, 110, 117, 119, 126, 139, 163, 182, 183, 198, 250, 270, 287, 288, 300, 311, 333, 344, 370, 417, 425, 513, 532, 569, 609, 723, 794]}, "(0, 0, ζ)": {"ζ = 0": [0, 0, 0, 86, 93, 119, 132, 134, 149, 149, 163, 190, 219, 230, 245, 256, 258, 295, 302, 326, 350, 350, 404, 413, 519, 543, 590, 606, 718, 808], "ζ = 1/4*": [34, 57, 88, 98, 105, 120, 128, 132, 137, 148, 149, 197, 216, 229, 244, 266, 275, 290, 296, 317, 345, 348, 418, 425, 527, 549, 588, 601, 725, 806], "ζ = 1/2": [54, 78, 80, 90, 108, 108, 116, 148, 160, 164, 169, 197, 203, 226, 244, 270, 271, 293, 317, 318, 325, 339, 432, 433, 541, 566, 575, 589, 737, 798]}}, "density_of_states": {"bin_width_cm-1": 50, "percent_of_modes": [1, 12, 15, 9, 11, 10, 11, 4, 6, 0, 5, 7, 1, 0, 3, 3, 1], "percent_imaginary": 0.3}, "mean_frequency_cm-1": null, "zero_point_energy_meV_per_atom": null, "vibrational_entropy_J_per_K_mol_atoms": null, "isochoric_heat_capacity_J_per_K_mol_atoms": null}, "ground_state": {"method": "r²SCAN+U", "program": "our DFT code", "energy_above_hull_meV_per_atom": 17, "magnetic_order": "antiferromagnetic"}, "notes_on_the_results": {"notes": ["There are imaginary modes at 1 of the 8 wavevectors that were calculated. The lowest calculated mode is 56i cm⁻¹ at the zone-boundary point q = (1, 0, 0). It has 57% of its kinetic energy on Sr and 43% on O, and moves the atoms mostly along b. O moves furthest. So the crystal would distort at 0 K, unless zero-point motion prevents it. Heat can make such a structure stable, which harmonic phonons can't show.", "The optical frequencies at Γ are without the shift of the longitudinal modes, which takes none above the highest.", "The sums over the modes don't count as values, since they need every mode to be real. With every imaginary mode, which is 0.3% of all, taken as a real one of the same size, the sums over the zone give a mean frequency of 298 cm⁻¹, a zero-point energy of 55.4 meV per atom, and at 298 K an entropy of 24.3 and a heat capacity of 20.4 J/(K·mol of atoms). The lowest gap in the spectrum runs from 439 to 513 cm⁻¹.", "The forces are those of its calculated antiferromagnetic order at 0 K.", "The remaining notes are on the crystal's structure and ground state.", "The lowest calculated mixture of competing phases rests on the fitted energy of W, with which that metal's compounds are usually off by 0.1 eV for each of its atoms, and seldom by over 0.3. Alloys and other metal-rich compounds of W are left out in r²SCAN+U, and one of them might lower the mixture."]}, "run_times": {"this_property": ["Our DFT code, r²SCAN+U single point, 151 runs (spin-polarised): from 32 s (20 atoms, 96 k-points) to 2.1 min (40 atoms, 48 k-points) on 16 vCPUs, summing to 3.2 h.", "Our DFT code, PBEsol+U single point, 4 runs (20 atoms, spin-polarised): from 12 s (24 k-points, light settings) to 25 s (36 k-points) on 4 vCPUs (AMD EPYC), summing to 72 s.", "Our DFT code, PBEsol+U single point (20 atoms, 150 k-points, spin-polarised): 23 s on 16 vCPUs (AMD EPYC).", "Our DFT code, PBEsol+U search for the lowest filling of the orbitals, 2 runs (20 atoms, 8 k-points, spin-polarised, light settings): 8 to 43 s each on 4 vCPUs (AMD EPYC).", "Our DFT code, PBEsol+U relaxation (20 atoms, 36 k-points, spin-polarised, 8 steps): 28 s on 16 vCPUs (AMD EPYC).", "Our DFT code, PBEsol+U single point with band energies, 2 runs (20 atoms, 150 k-points, spin-polarised): 29 s (bands at 45 k-points) and 61 s (bands at 132 k-points) on 16 vCPUs (AMD EPYC).", "Our DFT code, PBEsol+U DFPT permittivity and Born charges with their ground state (20 atoms, 60 k-points, further k-points of its own for the field's response, spin-polarised): 2.2 min on 16 vCPUs (AMD EPYC).", "phonopy, phonon spectrum and thermal properties from given force constants (10 atoms): 6 s on 4 vCPUs (AMD EPYC).", "phonopy, phonon density of states from given force constants (10 atoms): 3 s on 4 vCPUs (AMD EPYC).", "phonopy, phonon dispersion from given force constants (10 atoms): 2 s on 4 vCPUs (AMD EPYC).", "Together these used 52 vCPU-hours."]}}